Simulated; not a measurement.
{"series": "Ions by the loss of H from MH2(hmds), in the gas", "what_changes": "the central atom, M", "about": "These values are gathered from the members' own records, and the series may have further members that aren't given here. A pair of members is compared in the methods that have both. The methods disagree on it if two put it in opposite orders, each by more than any stated margin, and it's otherwise too close to tell if one is within that margin. Signs are counted likewise. A percentage is null where the mean size is within the margin. Agreement between methods doesn't show that they're right.", "quantities": [{"quantity": "the threshold at 0 K of dissociative attachment, with the electron on what is lost, in eV", "methods_and_checks": ["A threshold is the least energy that an electron has to bring for the parts at rest, with no barrier or resonance calculated, and a negative one means that the step gives out energy. Single points in PySCF, in a triple-zeta basis with diffuse functions (quadruple zeta for CCSD(T)), on ωB97X-D3(BJ) structures, with a shared spin–orbit shift and, unless the value is vertical, zero-point energy. A member may never have been made. Each ion has the lowest form that any start reached. Other isomers weren't searched for, and may lie lower. Thresholds of attachment aren't checked against measurements."], "members": [{"member": "e⁻ + AlH2(hmds) → AlH(hmds) + H⁻", "ωB97M-V": 2.91, "PBE0-D3(BJ)": 2.81, "r²SCAN-D4": 2.73, "B2GP-PLYP-D3(BJ)": 3.02}, {"member": "e⁻ + GaH2(hmds) → GaH(hmds) + H⁻", "ωB97M-V": 2.62, "PBE0-D3(BJ)": 2.65, "r²SCAN-D4": 2.57, "B2GP-PLYP-D3(BJ)": 2.8}, {"member": "e⁻ + InH2(hmds) → InH(hmds) + H⁻", "ωB97M-V": 2.23, "PBE0-D3(BJ)": 2.25, "r²SCAN-D4": 2.14, "B2GP-PLYP-D3(BJ)": 2.36}, {"member": "e⁻ + PH2(hmds) → PH(hmds) + H⁻", "ωB97M-V": 2.41, "PBE0-D3(BJ)": 2.45, "r²SCAN-D4": 2.33, "B2GP-PLYP-D3(BJ)": 2.57}, {"member": "e⁻ + AsH2(hmds) → AsH(hmds) + H⁻", "ωB97M-V": 2.07, "PBE0-D3(BJ)": 2.16, "r²SCAN-D4": 2.06, "B2GP-PLYP-D3(BJ)": 2.25}], "agreement": {"margin": 0.05, "all methods": {"on_each_member's_sign": {"agree": 5, "disagree": 0}, "on_each_pair's_order": {"agree": 10, "disagree": 0}}, "PBE0-D3(BJ) against ωB97M-V": {"on_each_member's_sign": {"agree": 5, "disagree": 0}, "on_each_pair's_order": {"agree": 10, "disagree": 0}, "mean_difference": 0.016, "mean_absolute_difference_as_percent_of_the_mean_size": 2.3, "mean_absolute_difference_in_changes_between_members_as_percent_of_their_mean_size": 19.3}, "r²SCAN-D4 against ωB97M-V": {"on_each_member's_sign": {"agree": 5, "disagree": 0}, "on_each_pair's_order": {"agree": 10, "disagree": 0}, "mean_difference": -0.082, "mean_absolute_difference_as_percent_of_the_mean_size": 3.3, "mean_absolute_difference_in_changes_between_members_as_percent_of_their_mean_size": 18.4}, "B2GP-PLYP-D3(BJ) against ωB97M-V": {"on_each_member's_sign": {"agree": 5, "disagree": 0}, "on_each_pair's_order": {"agree": 10, "disagree": 0}, "mean_difference": 0.152, "mean_absolute_difference_as_percent_of_the_mean_size": 6.2, "mean_absolute_difference_in_changes_between_members_as_percent_of_their_mean_size": 9.2}}}, {"quantity": "the threshold at 0 K of dissociative ionisation, in eV", "methods_and_checks": ["A threshold is the least energy that an electron has to bring for the parts at rest, with no barrier or resonance calculated, and a negative one means that the step gives out energy. Single points in PySCF, in a triple-zeta basis with diffuse functions (quadruple zeta for CCSD(T)), on ωB97X-D3(BJ) structures, with a shared spin–orbit shift and, unless the value is vertical, zero-point energy. A member may never have been made. Each ion has the lowest form that any start reached. Other isomers weren't searched for, and may lie lower. The check that follows covers only the members that are marked as within it. On 16 measured thresholds of dissociative ionisation (of halomethanes, three hydrides and three carbonyls), ωB97M-V is off by a mean of 0.25 eV (2.1%), which passes the limit of 3% that was set beforehand, as do its trends."], "members": [{"member": "e⁻ + AlH2(hmds) → AlH(hmds)⁺ (rearranged) + H + 2 e⁻", "note": "AlH(hmds)⁺ has 1 new Al–Si contact at a bonding distance (2.51 Å) and 1 new Al–C contact at a bonding distance (2.11 Å). So this value isn't comparable with an intact ion's.", "ωB97M-V": 9.15, "PBE0-D3(BJ)": 8.99, "r²SCAN-D4": 9.06, "B2GP-PLYP-D3(BJ)": 9.14}, {"member": "e⁻ + GaH2(hmds) → GaH(hmds)⁺ + H + 2 e⁻", "ωB97M-V": 9.21, "PBE0-D3(BJ)": 9.06, "r²SCAN-D4": 9.14, "B2GP-PLYP-D3(BJ)": 9.13}, {"member": "e⁻ + InH2(hmds) → InH(hmds)⁺ + H + 2 e⁻", "ωB97M-V": 8.9, "PBE0-D3(BJ)": 8.71, "r²SCAN-D4": 8.77, "B2GP-PLYP-D3(BJ)": 8.74}, {"member": "e⁻ + PH2(hmds) → PH(hmds)⁺ + H + 2 e⁻", "ωB97M-V": 9.54, "PBE0-D3(BJ)": 9.52, "r²SCAN-D4": 9.55, "B2GP-PLYP-D3(BJ)": 9.47}, {"member": "e⁻ + AsH2(hmds) → AsH(hmds)⁺ + H + 2 e⁻", "ωB97M-V": 9.47, "PBE0-D3(BJ)": 9.4, "r²SCAN-D4": 9.42, "B2GP-PLYP-D3(BJ)": 9.34}], "agreement": {"margin": 0.05, "all methods": {"on_each_member's_sign": {"agree": 5, "disagree": 0}, "on_each_pair's_order": {"agree": 9, "disagree": 0, "too_close_to_tell": 1}}, "PBE0-D3(BJ) against ωB97M-V": {"on_each_member's_sign": {"agree": 5, "disagree": 0}, "on_each_pair's_order": {"agree": 10, "disagree": 0}, "mean_difference": -0.118, "mean_absolute_difference_as_percent_of_the_mean_size": 1.3, "mean_absolute_difference_in_changes_between_members_as_percent_of_their_mean_size": 26.9}, "r²SCAN-D4 against ωB97M-V": {"on_each_member's_sign": {"agree": 5, "disagree": 0}, "on_each_pair's_order": {"agree": 10, "disagree": 0}, "mean_difference": -0.066, "mean_absolute_difference_as_percent_of_the_mean_size": 0.8, "mean_absolute_difference_in_changes_between_members_as_percent_of_their_mean_size": 20.0}, "B2GP-PLYP-D3(BJ) against ωB97M-V": {"on_each_member's_sign": {"agree": 5, "disagree": 0}, "on_each_pair's_order": {"agree": 9, "disagree": 0, "too_close_to_tell": 1}, "mean_difference": -0.09, "mean_absolute_difference_as_percent_of_the_mean_size": 1.0, "mean_absolute_difference_in_changes_between_members_as_percent_of_their_mean_size": 22.5}}}, {"quantity": "the threshold at 0 K of dissociative attachment, with the electron on what remains, in eV", "methods_and_checks": ["A threshold is the least energy that an electron has to bring for the parts at rest, with no barrier or resonance calculated, and a negative one means that the step gives out energy. Single points in PySCF, in a triple-zeta basis with diffuse functions (quadruple zeta for CCSD(T)), on ωB97X-D3(BJ) structures, with a shared spin–orbit shift and, unless the value is vertical, zero-point energy. A member may never have been made. Each ion has the lowest form that any start reached. Other isomers weren't searched for, and may lie lower. Thresholds of attachment aren't checked against measurements."], "members": [{"member": "e⁻ + AlH2(hmds) → AlH(hmds)⁻ + H", "ωB97M-V": 2.26, "PBE0-D3(BJ)": 2.18, "r²SCAN-D4": 2.28, "B2GP-PLYP-D3(BJ)": 2.31}, {"member": "e⁻ + GaH2(hmds) → GaH(hmds)⁻ + H", "ωB97M-V": 1.64, "PBE0-D3(BJ)": 1.63, "r²SCAN-D4": 1.67, "B2GP-PLYP-D3(BJ)": 1.69}, {"member": "e⁻ + InH2(hmds) → InH(hmds)⁻ + H", "ωB97M-V": 0.98, "PBE0-D3(BJ)": 0.91, "r²SCAN-D4": 0.92, "B2GP-PLYP-D3(BJ)": 0.88}, {"member": "e⁻ + PH2(hmds) → PH(hmds)⁻ + H", "ωB97M-V": 2.01, "PBE0-D3(BJ)": 2.0, "r²SCAN-D4": 1.98, "B2GP-PLYP-D3(BJ)": 2.01}, {"member": "e⁻ + AsH2(hmds) → AsH(hmds)⁻ + H", "ωB97M-V": 1.5, "PBE0-D3(BJ)": 1.51, "r²SCAN-D4": 1.5, "B2GP-PLYP-D3(BJ)": 1.5}], "agreement": {"margin": 0.05, "all methods": {"on_each_member's_sign": {"agree": 5, "disagree": 0}, "on_each_pair's_order": {"agree": 10, "disagree": 0}}, "PBE0-D3(BJ) against ωB97M-V": {"on_each_member's_sign": {"agree": 5, "disagree": 0}, "on_each_pair's_order": {"agree": 10, "disagree": 0}, "mean_difference": -0.032, "mean_absolute_difference_as_percent_of_the_mean_size": 2.1, "mean_absolute_difference_in_changes_between_members_as_percent_of_their_mean_size": 7.8}, "r²SCAN-D4 against ωB97M-V": {"on_each_member's_sign": {"agree": 5, "disagree": 0}, "on_each_pair's_order": {"agree": 10, "disagree": 0}, "mean_difference": -0.008, "mean_absolute_difference_as_percent_of_the_mean_size": 1.7, "mean_absolute_difference_in_changes_between_members_as_percent_of_their_mean_size": 7.5}, "B2GP-PLYP-D3(BJ) against ωB97M-V": {"on_each_member's_sign": {"agree": 5, "disagree": 0}, "on_each_pair's_order": {"agree": 10, "disagree": 0}, "mean_difference": 0.0, "mean_absolute_difference_as_percent_of_the_mean_size": 2.4, "mean_absolute_difference_in_changes_between_members_as_percent_of_their_mean_size": 11.4}}}]}